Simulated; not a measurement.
{"formula": "AgHgCl", "space_group": "Pmn2_1", "property": "relaxed structure and formation energy", "method": {"name": "r²SCAN+rVV10", "program": "dft"}, "notes": ["A learned potential took the relaxation's first steps, and DFT finished it. No distortion of lower symmetry was looked for, except any that an order of spins or orbitals brings, so the crystal may be unstable against one.", "The values with spin–orbit coupling rest on a further run, with no atom moved. All the others leave it out.", "The hull is built from a list of measured and predicted phases of these elements, in the same method. Most of those were relaxed by a learned potential and then loosely by DFT, which in a few left the potential's cell as it was.", "In our tests the cohesive energies of 22 transition metals missed by 0.4 eV per atom on average, and a compound carries its elements' errors in proportion.", "The formation energy is relative to fcc Ag, solid Hg and Cl₂ molecules.", "Our list of phases has no other structure of this formula, so none was compared.", "r²SCAN+rVV10 puts Cu's and Ag's filled d levels too high, so such a compound's gap is typically 1 to 2 eV too narrow, and can close."], "caution": "Some of these results are doubtful; see the notes after them.", "structure": {"cell": {"a": 3.612, "b": 6.993, "c": 5.574}, "sites": [["Ag", "2a", 0, 0.2143, 0], ["Hg", "2a", 0, 0.5735, 0.2211], ["Cl", "2a", 0, 0.877, 0.8244]], "relaxed_in": "r²SCAN+rVV10", "before_relaxation": {"source": "a calculated one from the Alexandria database", "space_group": "Pmn2_1", "cell": {"a": 3.863, "b": 6.883, "c": 5.918}, "sites": [["Ag", "2a", 0, 0.2093, 0], ["Hg", "2a", 0, 0.5835, 0.2239], ["Cl", "2a", 0, 0.8795, 0.7875]]}}, "values": {"formation_energy_eV_per_atom": -0.435, "energy_above_hull_meV_per_atom": 57, "cohesive_energy_eV_per_atom": 2.18, "band_gap_eV": 0.28, "gap_is_direct": false, "least_direct_gap_eV": 0.62, "density_g_per_cm3": 8.11, "volume_Å3_per_atom": 23.46, "magnetic_order": "none", "formation_energy_with_spin_orbit_eV_per_atom": -0.426, "band_gap_with_spin_orbit_eV": 0.21, "least_direct_gap_with_spin_orbit_eV": 0.4, "dimensions_of_bonding": 3, "is_polar": true, "nearest_neighbours_Å": {"Ag–Cl": 2.55, "Ag–Hg": 2.8}, "neighbours": {"Ag": "3 Cl (1 at 2.55 and 2 at 2.63 Å) and 3 Hg (1 at 2.80 and 2 at 2.81 Å)", "Hg": "3 Ag (1 at 2.80 and 2 at 2.81 Å), 1 Cl at 3.06 Å and 4 Hg at 3.48 Å [2 more Cl at 3.68 Å]", "Cl": "3 Ag (1 at 2.55 and 2 at 2.63 Å) and 1 Hg at 3.06 Å"}, "shortest_distances_of_other_pairs_Å": {"Ag–Ag": 3.61}, "lowest_mixture_of_other_formulas": [{"formula": "HgCl", "space_group": "I4/mmm", "share_of_atoms": 0.667, "formation_energy_eV_per_atom": -0.738, "structure_is_from": "the Materials Project"}, {"formula": "Ag", "share_of_atoms": 0.333}], "energy_above_that_mixture_meV_per_atom": 57}, "notes_on_the_results": {"notes": ["With a gap as narrow as this crystal's, r²SCAN+rVV10 can put the wrong valley lowest, as it does in Ge.", "Through its 3 Cl, Ag shares corners with 6 Ag (Ag–Cl–Ag 87 to 119°). That count leaves out Hg.", "No lower state came from starting with parallel or opposed spins.", "The band gap is indirect, from a point near k = (0.34, 0, 0) to the zone-boundary point k = (0.5, 0, 0.5). The least direct gap lies at a point near k = (0.35, 0, 0). Here k is in the reciprocal axes of the conventional cell."], "on_the_method": {"known_error": "On compounds with a large volume per atom in our tests, it missed measured formation enthalpies by 0.06 eV per atom and volumes by 1.7% on average. Its competing phases and elements may have used any of our builds. Put on one zero, their energies agreed within 0.13 meV per atom in nine of ten, but about one magnetic run in fifty ended in another state."}}, "run_times": {"relaxation_and_ground_state": ["The learned potential PET-MAD, first guess at the structure, which DFT may not use (6 atoms): 13 s on 4 vCPUs (AMD EPYC).", "r²SCAN+rVV10 single point, 7 runs (6 atoms): from 9 s (90 k-points, light settings) to 23 s (384 k-points) on 4 vCPUs (Intel Xeon), summing to 1.7 min.", "r²SCAN+rVV10 relaxation, 2 runs (6 atoms): 17 s (144 k-points, 4 steps) and 21 s (128 k-points, 7 steps) on 4 vCPUs (Intel Xeon).", "r²SCAN+rVV10 single point with band energies (6 atoms, 144 k-points, bands at 176 k-points): 11 s on 16 vCPUs (Intel Xeon).", "r²SCAN+rVV10 single point with band energies, 2 runs (6 atoms, 144 k-points): 9 s (bands at 17 k-points) and 14 s (bands at 28 k-points) on 4 vCPUs (Intel Xeon).", "r²SCAN+rVV10+SOC single point with band energies (6 atoms, 90 k-points, bands at 14 k-points): 9 s on 16 vCPUs (Intel Xeon).", "Together these used 17 vCPU-minutes."]}}